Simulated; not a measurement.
{"series": "CH3NC(CH3)NCH2* → CH3NC(CH3)NCH* + H*, on the clean faces of conductors", "what_changes": "the face", "about": "These values are gathered from the members' own records, and the series may have further members that aren't given here. A pair of members is compared in the methods that have both. The methods disagree on it if two put it in opposite orders, each by more than any stated margin, and it's otherwise too close to tell if one is within that margin. Signs are counted likewise. A percentage is null where the mean size is within the margin. Agreement between methods doesn't show that they're right.", "quantities": [{"quantity": "the reaction's energy, in eV", "methods_and_checks": ["Plane-wave PAW DFT. rev-vdW-DF2 made the structures and vibrations, from starts that learned potentials proposed, and r²SCAN+rVV10, optB88-vdW and RPBE are single points on those structures. optB88-vdW is close kin to rev-vdW-DF2, so their agreement shows little, and RPBE has no dispersion, so it binds large fragments too weakly. A star marks what is adsorbed. Each fragment is alone in its cell on a clean face, where a film that grows is crowded and rough. Energies are electronic, with no zero-point energy unless they say so. Against 9 binding energies of H, O and small molecules on Ru, Rh and Ir, derived from measurements, the mean absolute error was 0.33 eV (29% of the mean size) in rev-vdW-DF2, 0.49 (43%) in r²SCAN+rVV10, 0.33 (29%) in optB88-vdW and 0.29 (25%) in RPBE. In rev-vdW-DF2, all of them were too strong. RPBE's error is mostly that of NH₃ and two alkanes, which it binds too weakly or not at all. In rev-vdW-DF2, 7 differences between them of over 0.2 eV (0.61 on average) were 25% off, and 100% had the right sign. So rev-vdW-DF2 missed our pass mark (0.2 eV and 25%, with differences under 50% off and 85% right in sign). Trends between faces are barely tested. No measured case had a halogen, a precursor or a large ligand, or was on Mo or a compound."], "members": [{"member": "Co(0001)", "rev-vdW-DF2": -0.24, "r²SCAN+rVV10": -0.26, "optB88-vdW": -0.15, "RPBE": -0.13}, {"member": "CoAl(110)", "rev-vdW-DF2": -0.37, "r²SCAN+rVV10": -0.44, "optB88-vdW": -0.35, "RPBE": -0.67}, {"member": "CoSi(100)", "rev-vdW-DF2": 0.49, "r²SCAN+rVV10": 0.45, "optB88-vdW": 0.53, "RPBE": 0.52}, {"member": "CoSi₂(110)", "rev-vdW-DF2": 0.51, "r²SCAN+rVV10": 0.47, "optB88-vdW": 0.52, "RPBE": 0.68}, {"member": "CsCl-type RuSi(110)", "rev-vdW-DF2": 0.46, "r²SCAN+rVV10": 0.39, "optB88-vdW": 0.63, "RPBE": 0.71}, {"member": "Cu(111)", "rev-vdW-DF2": 0.55, "r²SCAN+rVV10": 0.44, "optB88-vdW": 0.6, "RPBE": 0.58}, {"member": "Ir(111)", "rev-vdW-DF2": 0.12, "r²SCAN+rVV10": 0.04, "optB88-vdW": 0.19, "RPBE": 0.16}, {"member": "Ni(111)", "rev-vdW-DF2": -0.09, "r²SCAN+rVV10": -0.03, "optB88-vdW": 0.01, "RPBE": 0.04}, {"member": "NiAl(100)", "rev-vdW-DF2": 0.48, "r²SCAN+rVV10": 0.55, "optB88-vdW": 0.42, "RPBE": 0.52}, {"member": "NiAl(110)", "rev-vdW-DF2": 0.26, "r²SCAN+rVV10": 0.13, "optB88-vdW": 0.35, "RPBE": 0.34}, {"member": "Rh(111)", "rev-vdW-DF2": -0.03, "r²SCAN+rVV10": -0.11, "optB88-vdW": 0.07, "RPBE": 0.04}, {"member": "RhAl(110)", "rev-vdW-DF2": 0.12, "r²SCAN+rVV10": 0.07, "optB88-vdW": 0.23, "RPBE": 0.15}, {"member": "Ru(0001)", "rev-vdW-DF2": -0.17, "r²SCAN+rVV10": -0.23, "optB88-vdW": -0.07, "RPBE": -0.11}, {"member": "Ru(10-11)", "rev-vdW-DF2": -0.56, "r²SCAN+rVV10": -0.62, "optB88-vdW": -0.52, "RPBE": -0.54}, {"member": "Ru(10-15)", "rev-vdW-DF2": -0.06, "r²SCAN+rVV10": -0.1, "optB88-vdW": 0.04, "RPBE": 0.41}, {"member": "RuAl(100)", "rev-vdW-DF2": 0.93, "r²SCAN+rVV10": 1.0, "optB88-vdW": 0.94, "RPBE": 1.12}, {"member": "RuAl(110)", "rev-vdW-DF2": -0.53, "r²SCAN+rVV10": -0.64, "optB88-vdW": -0.51, "RPBE": -0.54}], "agreement": {"margin": 0.05, "all methods but RPBE": {"on_each_member's_sign": {"agree": 13, "disagree": 1, "too_close_to_tell": 3}, "on_each_pair's_order": {"agree": 120, "disagree": 7, "too_close_to_tell": 9}}, "all methods": {"on_each_member's_sign": {"agree": 13, "disagree": 2, "too_close_to_tell": 2}, "on_each_pair's_order": {"agree": 115, "disagree": 15, "too_close_to_tell": 6}}, "r²SCAN+rVV10 against rev-vdW-DF2": {"on_each_member's_sign": {"agree": 14, "disagree": 0, "too_close_to_tell": 3}, "on_each_pair's_order": {"agree": 120, "disagree": 2, "too_close_to_tell": 14}, "mean_difference": -0.0447, "mean_absolute_difference_as_percent_of_the_mean_size": 19.4, "mean_absolute_difference_in_changes_between_members_as_percent_of_their_mean_size": 13.5}, "optB88-vdW against rev-vdW-DF2": {"on_each_member's_sign": {"agree": 14, "disagree": 0, "too_close_to_tell": 3}, "on_each_pair's_order": {"agree": 124, "disagree": 0, "too_close_to_tell": 12}, "mean_difference": 0.0624, "mean_absolute_difference_as_percent_of_the_mean_size": 19.8, "mean_absolute_difference_in_changes_between_members_as_percent_of_their_mean_size": 12.3}, "RPBE against rev-vdW-DF2": {"on_each_member's_sign": {"agree": 14, "disagree": 1, "too_close_to_tell": 2}, "on_each_pair's_order": {"agree": 117, "disagree": 6, "too_close_to_tell": 13}, "mean_difference": 0.0829, "mean_absolute_difference_as_percent_of_the_mean_size": 34.0, "mean_absolute_difference_in_changes_between_members_as_percent_of_their_mean_size": 31.2}}}, {"quantity": "the barrier, as the rise from the reactants to the highest of them, the top and the products, in eV", "methods_and_checks": ["Plane-wave PAW DFT. rev-vdW-DF2 made the structures and vibrations, from starts that learned potentials proposed, and r²SCAN+rVV10, optB88-vdW and RPBE are single points on those structures. optB88-vdW is close kin to rev-vdW-DF2, so their agreement shows little, and RPBE has no dispersion, so it binds large fragments too weakly. A star marks what is adsorbed. Each fragment is alone in its cell on a clean face, where a film that grows is crowded and rough. Energies are electronic, with no zero-point energy unless they say so. Against 15 barriers of small molecules on Ru, Rh, Ir and NiAl, derived from measurements (three are those of functionals that match molecular beams, one of them RPBE), the mean absolute error was 0.41 eV (46% of the mean size) in rev-vdW-DF2, 0.50 (55%) in r²SCAN+rVV10, 0.35 (39%) in optB88-vdW and 0.16 (18%) in RPBE. On average rev-vdW-DF2 put the 7 from the gas 0.56 eV (77%) too low, the 5 splittings on the surface 0.29 eV (31%) too low and the 3 recombinations 0.28 eV (22%) too high. In rev-vdW-DF2, 29 differences between them of over 0.2 eV (0.87 on average) were 58% off, and 86% had the right sign. So rev-vdW-DF2 missed our pass mark (0.2 eV and 25%, with differences under 50% off and 85% right in sign). RPBE met it. Trends between faces are barely tested. No measured case had a halogen, a precursor or a large ligand, or was on Mo or a silicide."], "members": [{"member": "Co(0001)", "rev-vdW-DF2": 0.3, "r²SCAN+rVV10": 0.26, "optB88-vdW": 0.42, "RPBE": 0.43}, {"member": "CoAl(110)", "rev-vdW-DF2": 0.24, "r²SCAN+rVV10": 0.19, "optB88-vdW": 0.28, "RPBE": 0.0}, {"member": "CoSi(100)", "rev-vdW-DF2": 0.89, "r²SCAN+rVV10": 0.84, "optB88-vdW": 0.96, "RPBE": 0.97}, {"member": "CoSi₂(110)", "rev-vdW-DF2": 0.9, "r²SCAN+rVV10": 0.87, "optB88-vdW": 0.99, "RPBE": 1.03}, {"member": "CsCl-type RuSi(110)", "rev-vdW-DF2": 0.76, "r²SCAN+rVV10": 0.68, "optB88-vdW": 0.94, "RPBE": 1.01}, {"member": "Cu(111)", "rev-vdW-DF2": 1.14, "r²SCAN+rVV10": 1.11, "optB88-vdW": 1.23, "RPBE": 1.22}, {"member": "Ir(111)", "rev-vdW-DF2": 0.79, "r²SCAN+rVV10": 0.76, "optB88-vdW": 0.87, "RPBE": 0.8}, {"member": "Ni(111)", "rev-vdW-DF2": 0.57, "r²SCAN+rVV10": 0.6, "optB88-vdW": 0.68, "RPBE": 0.68}, {"member": "NiAl(100)", "rev-vdW-DF2": 1.04, "r²SCAN+rVV10": 1.15, "optB88-vdW": 1.03, "RPBE": 1.33}, {"member": "NiAl(110)", "rev-vdW-DF2": 0.69, "r²SCAN+rVV10": 0.68, "optB88-vdW": 0.73, "RPBE": 0.8}, {"member": "Rh(111)", "rev-vdW-DF2": 0.63, "r²SCAN+rVV10": 0.59, "optB88-vdW": 0.73, "RPBE": 0.69}, {"member": "RhAl(110)", "rev-vdW-DF2": 0.71, "r²SCAN+rVV10": 0.69, "optB88-vdW": 0.83, "RPBE": 0.74}, {"member": "Ru(0001)", "rev-vdW-DF2": 0.47, "r²SCAN+rVV10": 0.43, "optB88-vdW": 0.56, "RPBE": 0.51}, {"member": "Ru(10-11)", "rev-vdW-DF2": 0.24, "r²SCAN+rVV10": 0.26, "optB88-vdW": 0.27, "RPBE": 0.25}, {"member": "Ru(10-15)", "rev-vdW-DF2": 0.74, "r²SCAN+rVV10": 0.7, "optB88-vdW": 0.88, "RPBE": 1.25}, {"member": "RuAl(100)", "rev-vdW-DF2": 1.47, "r²SCAN+rVV10": 1.57, "optB88-vdW": 1.47, "RPBE": 1.51}, {"member": "RuAl(110)", "rev-vdW-DF2": 0.07, "r²SCAN+rVV10": 0.06, "optB88-vdW": 0.1, "RPBE": 0.08}], "agreement": {"margin": 0.05, "all methods but RPBE": {"on_each_member's_sign": {"agree": 17, "disagree": 0}, "on_each_pair's_order": {"agree": 117, "disagree": 1, "too_close_to_tell": 18}}, "all methods": {"on_each_member's_sign": {"agree": 16, "disagree": 0, "too_close_to_tell": 1}, "on_each_pair's_order": {"agree": 111, "disagree": 8, "too_close_to_tell": 17}}, "r²SCAN+rVV10 against rev-vdW-DF2": {"on_each_member's_sign": {"agree": 17, "disagree": 0}, "on_each_pair's_order": {"agree": 123, "disagree": 0, "too_close_to_tell": 13}, "mean_difference": -0.0124, "mean_absolute_difference_as_percent_of_the_mean_size": 6.3, "mean_absolute_difference_in_changes_between_members_as_percent_of_their_mean_size": 12.9}, "optB88-vdW against rev-vdW-DF2": {"on_each_member's_sign": {"agree": 17, "disagree": 0}, "on_each_pair's_order": {"agree": 120, "disagree": 0, "too_close_to_tell": 16}, "mean_difference": 0.0776, "mean_absolute_difference_as_percent_of_the_mean_size": 11.5, "mean_absolute_difference_in_changes_between_members_as_percent_of_their_mean_size": 14.3}, "RPBE against rev-vdW-DF2": {"on_each_member's_sign": {"agree": 16, "disagree": 0, "too_close_to_tell": 1}, "on_each_pair's_order": {"agree": 117, "disagree": 4, "too_close_to_tell": 15}, "mean_difference": 0.0971, "mean_absolute_difference_as_percent_of_the_mean_size": 18.3, "mean_absolute_difference_in_changes_between_members_as_percent_of_their_mean_size": 38.5}}}]}